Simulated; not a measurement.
{"formula": "BaSr2AgCl8", "space_group": "P-1", "property": "effective masses", "method": {"name": "r²SCAN+rVV10 without spin–orbit coupling or phonons, as the bare bands' conductivity masses, averaged over each edge's carriers at 300 K", "program": "The DFT code and BoltzTraP2 26.3.1"}, "notes": ["A carrier's mass is the harmonic mean over directions.", "The distance to the next band is the least at one k-point, among the states within 0.1 eV of the edge.", "The moments are held in their order, which a real crystal may have lost at 300 K. Another order, even of nearly the same energy, can halve or double a heavy mass.", "Values are capped at 50 mₑ. A heavier mass is only rough, and the interpolation's noise can make it far too light.", "The remaining notes are on the crystal's structure and ground state.", "Without a U, the gap in r²SCAN+rVV10 of a compound with moments on an open d shell can be several times too narrow.", "r²SCAN+rVV10 can choose the wrong magnetic order, or give one to a crystal that really has none."], "caution": "Some of these results are doubtful; see the notes after them.", "structure": {"cell": {"a": 4.971, "b": 7.015, "c": 9.894, "alpha": 82.7, "beta": 88.28, "gamma": 82.88}, "sites": [["Ag", "1a", 0, 0, 0], ["Ba", "1b", 0, 0, 0.5], ["Sr", "2i", 0.4957, 0.5284, 0.241], ["Cl", "2i", 0.0302, 0.3159, 0.2536], ["Cl", "2i", 0.0439, 0.1863, 0.777], ["Cl", "2i", 0.425, 0.77, 0.9734], ["Cl", "2i", 0.4764, 0.2636, 0.5161]], "relaxed_in": "r²SCAN+rVV10", "starting_structure": "a calculated one from the Alexandria database"}, "values": {"electron_mass_mₑ": 32, "electron_masses_by_direction_mₑ": {"along [1−10]": 12, "at 20° from [11−1]": "over 50", "at 11° from [101]": "over 50"}, "electron_density_of_states_mass_mₑ": 13, "effective_density_of_conduction_states_at_300_K_per_cm3": 1.1e+21, "distance_to_the_next_conduction_band_of_its_spin_eV": 4.02, "hole_mass_mₑ": "over 50", "hole_masses_by_direction_mₑ": {"at 16° from the normal to the ac plane": "over 50", "at 20° from [10−1]": "over 50", "at 25° from [101]": "over 50"}, "hole_density_of_states_mass_mₑ": 14, "effective_density_of_valence_states_at_300_K_per_cm3": 1.4e+21, "distance_to_the_next_valence_band_of_its_spin_eV": 0.51}, "ground_state": {"method": "r²SCAN+rVV10", "program": "dft", "energy_above_hull_meV_per_atom": 61, "magnetic_order": "antiferromagnetic", "kind_of_order_is_decided_in_this_method": false}, "notes_on_the_results": {"notes": ["Electrons: 12.2 mₑ along [1−10], 170 at 20° from [11−1] and 230 at 11° from [101], with a harmonic mean of 32.5. Their density-of-states mass, with all bands and valleys, is 12.6 mₑ. At the edge's own wavevector, the next band of its spin lies 4.61 eV higher. Among the states within 0.1 eV of the edge, that vertical distance falls to about 4.02 eV.", "Holes: 52 mₑ at 16° from the normal to the ac plane, 81 at 20° from [10−1] and 150 at 25° from [101], with a harmonic mean of 78. Their density-of-states mass, with all bands and valleys, is 14.3 mₑ. At the edge's own wavevector, the next band of its spin lies 0.66 eV lower. Among the states within 0.1 eV of the edge, that vertical distance falls to about 0.51 eV.", "The gap of these bands, 0.67 eV, is well under HSE06's, 1.60, so their edges may be other states than the real ones, or have other shapes.", "The magnetic cell is twice as large as the crystal's primitive cell. That folds the bands, so the next band can be the same one, brought from another wavevector.", "The remaining notes are on the crystal's structure and ground state.", "The magnetic order is undecided, since the lowest states are too close to rank with confidence.", "The gap depends on the order: in r²SCAN+rVV10 and on the same k-points, another state, with a net moment of 1.0 μB per formula unit, has a gap that is 0.08 eV narrower."], "on_the_method": {"known_error": "We have no test on magnets or on bands as narrow as its electrons' and holes', whose masses depend strongly on the functional, and whose real carriers often hop as small polarons."}}, "run_times": {"this_property": ["r²SCAN+rVV10 single point with band energies, 5 runs (24 atoms, 64 k-points, spin-polarised): from 47 s (bands at 2 k-points) to 4.0 min (bands at 320 k-points) on 16 vCPUs (Intel Xeon), summing to 11 min.", "BoltzTraP2, band interpolation and Boltzmann transport (24 atoms, 4 bands, 51 irreducible k-points): 4 s on 4 vCPUs (AMD EPYC).", "Together these used 2.9 vCPU-hours."]}}